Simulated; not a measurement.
{"formula": "Ti4PdAg", "space_group": "P4/mmm", "property": "optical response and colour of a metal", "method": {"name": "r²SCAN", "program": "dft", "known_error": "In our tests on 21 metals, its reflectance near 633 nm missed the measured one by 4 percentage points in the median, but by 19 to 28 in copper, TiN and AuAl₂, and in an earlier test by 38 in VN."}, "notes": ["The spectrum is that of independent particles, without local fields or spin–orbit coupling. The free electrons' damping isn't calculated, but taken as 0.1 eV. The transitions between bands are smeared by 0.1 eV, and their lifetimes, which would smooth peaks and dips, are left out.", "A reflectance is a flat surface's at normal incidence, and the colour is that of its mirror reflection in daylight. They and ε are means over polarisations. The film is free-standing and has that mean ε, and the sunlight is AM1.5G. The sphere is far smaller than the wavelength, and a value for a range is a mean over photon energy.", "The lowest plasmon is taken as the first energy at which ε₁ rises through zero with an ε₂ under 2, or under 5 if that zero is sharp. The strongest peak of energy loss can lie far higher. Over 8 eV ε₁ often grazes zero, so the plasmon can be many eV wide, and another zero could have counted. Its energy hasn't been tested against measurement."], "values": {"unscreened_plasma_energy_of_free_electrons_eV": 3.36, "least_unscreened_plasma_energy_over_polarisations_eV": 3.27, "polarisation_of_plasmon_and_onset": "none, as they are those of the mean ε", "lowest_plasmon_eV": 11.59, "interband_onset_eV": null, "reflectance_percent": {"450 nm": 58, "550 nm": 60, "633 nm": 61, "650 nm": 61}, "permittivity_at_633_nm": {"ε1": -0.83, "ε2": 31}, "interband_ε2": {"0.5 eV": 57, "0.75 eV": 36, "1 eV": 31, "1.25 eV": 27, "1.5 eV": 34, "2 eV": 31, "3 eV": 13, "5 eV": 6.8}, "plasmonic_quality_−ε1/ε2_at_633_nm": 0.03, "colour_CIELAB": {"L*": 82, "a*": -2, "b*": 3, "C*": 3}, "sunlight_absorbed_by_an_opaque_piece_percent": 40, "daylight_through_a_10_nm_film_percent": 16, "width_of_hyperbolic_range_eV": 0.0, "absorption_of_a_small_sphere_in_water_um2_per_um3": {"400 to 700 nm": 14, "700 to 1350 nm": 3.8}, "mean_interband_ε2_from_800_to_2500_nm": 34}, "structure": {"cell": {"a": 2.932, "c": 11.552}, "sites": [["Ti", "2g", 0, 0, 0.3229], ["Ti", "2h", 0.5, 0.5, 0.1601], ["Pd", "1a", 0, 0, 0], ["Ag", "1d", 0.5, 0.5, 0.5]], "relaxed_in": "r²SCAN", "starting_structure": "a calculated one from the Open Quantum Materials Database"}, "ground_state": {"method": "r²SCAN", "program": "dft", "energy_above_hull_meV_per_atom": 6, "magnetic_order": "none"}, "notes_on_the_results": {"notes": ["The free electrons' plasma energy is 3.36 eV (3.3 across c and 3.5 along c). The mean ε₁ first rises through zero at 0.80 eV, but with an ε₂ of 35 that is too damped to count as a plasmon. The lowest zero that is sharp, or has little loss, is the plasmon at 11.59 eV.", "Up to 8 eV, the mean ε₂ of the transitions between bands has a local peak of 39 at 1.6 eV. It is already over 1 at 0.3 eV, the lowest energy that is looked at, so no onset is given. A clear window, in which it stays under 1 just above the plasmon, is looked for only where the plasmon lies under 5 eV.", "At 633 nm, by axis, ε is −1.3 + 32i across c and 0.21 + 30i along c.", "Between 0.5 and 5 eV, a small sphere of it in water absorbs with its most prominent peak at 3.24 eV, where its cross-section for each volume is 28 μm² per μm³ and ε is −0.70 + 9.5i for the polarisation that absorbs most. By 5 eV that cross-section has risen further, to 78. The sphere's plasmon needs ε₁ near −3.5 and a small ε₂.", "From 3.29 eV to 3.82 eV, ε₁ is negative for one polarisation and positive for another, and that is the widest of several such stretches. But to count as hyperbolic it has to be larger in size than ε₂ in both, and no such range is 0.05 eV wide. Within that stretch it comes nearest at 3.57 eV, where ε is −5.2 + 16i across c and 4.1 + 12i along c."]}, "run_times": {"this_property": ["r²SCAN single point with independent-particle optics (6 atoms, 576 k-points, 288-point k-mesh for the optics, 100 bands, k·p interpolation between the k-points): 67 s on 4 vCPUs (Intel Xeon)."]}}